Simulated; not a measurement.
{"formula": "Ni15InAl4", "space_group": "P4/mmm", "property": "magnetic ground state among collinear orders", "method": {"name": "r²SCAN", "program": "dft", "known_error": "On metals of V to Ni other than oxides and halides in our tests, it told rightly whether a magnet has a net moment or is an antiferromagnet in 82 of 96, made strong magnets' net moments 14% too large on average, and gave moments to 13 of 22 that have no magnetic order. Its competing phases and elements may have used any of our builds. Put on one zero, their energies agreed within 0.13 meV per atom in nine of ten, but about one magnetic run in fifty ended in another state."}, "notes": ["The moments are spins alone, and a site's is that within a sphere whose radius is about 0.4 of its atom's shortest bond.", "A label such as Ni1 counts that element's sites, in the structure's order.", "Moments that are too large can reverse the polarisation's sign, as they do in iron.", "In our tests r²SCAN made most magnetic metals' net moments too large, a few by over half. A weak moment can be several times too large, and even a large one may not be real."], "caution": "Some of these results are doubtful; see the notes after them.", "values": {"magnetic_order": "ferromagnetic", "kind_of_order_is_decided_in_this_method": false, "net_moment_μB_per_formula_unit": 4.45, "magnetisation_T": 0.23, "site_moments_μB": {"Ni1": 0.22, "Ni2": 0.35, "Ni3": 0.42, "Ni4": 0.37, "Ni5": 0.35, "Ni6": 0.37, "Al1": -0.03, "Al2": -0.03}, "spin_polarisation_at_fermi_level_percent": -62, "list_of_orders": [{"order": "parallel spins", "energy_meV_per_magnetic_atom": 0}, {"order": "spins opposed in none of the Ni3–Ni4 pairs at 3.47 Å, none of the Ni4–Ni4 pairs at 3.47 Å and all of the Ni5–Ni5 pairs at 3.89 Å (0.4 μB on only 93% of the Ni)", "energy_meV_per_magnetic_atom": 1.4}, {"order": "spins opposed in none of the Ni3–Ni4 pairs at 3.47 Å, all of the Ni4–Ni4 pairs at 3.47 Å and all of the Ni5–Ni5 pairs at 3.89 Å (0.4 μB on only 4/5 of the Ni)", "energy_meV_per_magnetic_atom": 6.7}]}, "structure": {"cell": {"a": 3.568, "c": 17.754}, "sites": [["Ni", "1a", 0, 0, 0], ["Ni", "2e", 0, 0.5, 0.5], ["Ni", "2g", 0, 0, 0.2064], ["Ni", "2g", 0, 0, 0.4021], ["Ni", "4i", 0, 0.5, 0.1095], ["Ni", "4i", 0, 0.5, 0.3043], ["In", "1c", 0.5, 0.5, 0], ["Al", "2h", 0.5, 0.5, 0.2065], ["Al", "2h", 0.5, 0.5, 0.4023]], "relaxed_in": "r²SCAN", "starting_structure": "a calculated one from the Alexandria database"}, "ground_state": {"method": "r²SCAN", "program": "dft", "energy_above_hull_meV_per_atom": 19}, "notes_on_the_results": {"notes": ["By their coarse meshes of k-points, the list's energies can be several meV off.", "The polarisation is averaged over about 0.1 eV, and is negative since it favours the minority spin.", "The magnetic order is undecided, since the lowest states are too close to rank with confidence. One of them has opposed spins and no net moment, and the values are for another.", "This is the lowest state found from 50 collinear starts. The list's distances and energies, per Ni, are from rougher runs with fewer k-points, on the structure relaxed from parallel spins. With the two compared states relaxed and with the full k-points, the best other state lies 1.6 meV per Ni higher. The list leaves out further states, from +9.4 up."]}}